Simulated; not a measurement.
{"formula": "LiErGe", "space_group": "P-62m", "property": "Seebeck coefficient against doping and temperature", "of": {"carriers": "electrons"}, "method": {"name": "Boltzmann equation at a constant relaxation time, on HSE06's bands without spin–orbit coupling, as our own script fitted them to its levels and r²SCAN's", "program": "Our DFT code and BoltzTraP2 26.3.1", "known_error": "In our tests on five undoped semimetals at 300 K, it had the wrong sign in two, and missed the measured coefficients by 8 to 79 μV/K, while it gave another, Fe₂VAl, a false gap of about 1 eV. In later tests with our DFT code on ScAs and WSi₂, whose bands overlap by over 1 eV, it had the right signs, and missed their small coefficients by up to 7 μV/K. Our only test on a doped crystal whose bands overlap by over 0.1 eV in r²SCAN was Cu₃SbSe₄, which is really a semiconductor, and there it missed measured coefficients by up to 370 μV/K. Those tests were with spin–orbit coupling."}, "notes": ["BoltzTraP2 interpolated the bands from 316 k-points that symmetry leaves distinct, and misses further points near the edges by about 2 meV.", "Each mass is that of one parabolic band with as many electrons and the same conductivity or Seebeck coefficient. Those are of the electrons alone, and count the undoped crystal's own among them.", "The values without an axis are for grains of all orientations side by side.", "While one sign of carrier conducts, the coefficient depends on how the relaxation time changes with energy, and not on its length. The second set of values has scattering in proportion to the density of states, which in doped crystals missed measurements by more, nearly always falling short, and sometimes had the wrong sign. Among undoped semimetals it had the measured sign in CoSi, NbP, NbAs, TaAs and ScAs, but on r²SCAN's bands not in Fe₂VAl.", "Doping only moves the Fermi level in the static crystal's bands, which is crude at 10²¹ per cm³. Phonon drag and polarons are left out, and whether the crystal can be so doped or so heated isn't calculated.", "The remaining notes are on the crystal's structure and ground state.", "Er is calculated as trivalent, with its 4f electrons held in the core, so their moment and levels are left out. Its PAW file is pslibrary's, regenerated with an added f projector that was set by agreement with VASP."], "caution": "Some of these results are doubtful; see the notes after them.", "structure": {"cell": {"a": 6.989, "c": 4.195}, "sites": [["Li", "3f", 0.2332, 0, 0], ["Er", "3g", 0.5763, 0, 0.5], ["Ge", "1b", 0, 0, 0.5], ["Ge", "2c", "1/3", "2/3", 0]], "relaxed_in": "r²SCAN", "starting_structure": "a calculated one from the Materials Project"}, "values": {"net_doping_per_cm3": [1e+18, 1e+19, 1e+20, 1e+21], "seebeck_coefficient_microvolt_per_K": {"300 K": [-31, -32, -35, -13], "600 K": [-34, -36, -53, -27], "900 K": [-28, -31, -51, -41]}, "seebeck_coefficient_with_scattering_by_density_of_states_microvolt_per_K": {"300 K": [-32, -32, -26, 11], "600 K": [-48, -47, -38, 9], "900 K": [-47, -47, -41, 6]}, "seebeck_coefficient_by_axis_microvolt_per_K": {"a": {"300 K": [16, 14, -8, 1], "600 K": [33, 29, -2, -9], "900 K": [51, 48, 20, -30]}, "c": {"300 K": [-54, -53, -42, -16], "600 K": [-64, -66, -70, -30], "900 K": [-64, -65, -76, -43]}}, "conductivity_over_relaxation_time_1e18_per_ohm_m_s": {"300 K": [16, 17, 22, 70], "600 K": [20, 20, 24, 68], "900 K": [24, 25, 27, 66]}, "conductivity_over_relaxation_time_by_axis_1e18_per_ohm_m_s": {"a": {"300 K": [8.2, 8.1, 7.7, 17], "600 K": [9.3, 9.2, 8.9, 16], "900 K": [11, 11, 11, 16]}, "c": {"300 K": [33, 34, 52, 180], "600 K": [40, 41, 54, 170], "900 K": [51, 51, 61, 170]}}, "undoped_seebeck_coefficient_microvolt_per_K": {"300 K": -31, "600 K": -33, "900 K": -28}, "undoped_seebeck_coefficient_with_scattering_by_density_of_states_microvolt_per_K": {"300 K": -32, "600 K": -48, "900 K": -47}, "undoped_seebeck_coefficient_by_axis_microvolt_per_K": {"a": {"300 K": 16, "600 K": 33, "900 K": 51}, "c": {"300 K": -54, "600 K": -64, "900 K": -63}}, "undoped_conductivity_over_relaxation_time_1e18_per_ohm_m_s": {"300 K": 16, "600 K": 20, "900 K": 24}, "undoped_conductivity_over_relaxation_time_by_axis_1e18_per_ohm_m_s": {"a": {"300 K": 8.2, "600 K": 9.3, "900 K": 11}, "c": {"300 K": 33, "600 K": 40, "900 K": 51}}, "undoped_carriers_of_each_sign_per_cm3": {"300 K": 4.5e+19, "600 K": 7.1e+19, "900 K": 1.1e+20}, "fermi_level_above_the_conduction_band_bottom_eV": {"300 K": [0.1, 0.1, 0.17, 0.52], "600 K": [0.1, 0.11, 0.16, 0.51], "900 K": [0.11, 0.12, 0.16, 0.5]}, "conductivity_mass_in_electron_masses": {"300 K": [0.1, 0.11, 0.14, 0.4], "600 K": [0.14, 0.14, 0.17, 0.41], "900 K": [0.19, 0.19, 0.21, 0.43]}, "seebeck_mass_in_electron_masses": {"300 K": [0.34, 0.34, 0.35, 0.44], "600 K": [0.37, 0.38, 0.39, 0.45], "900 K": [0.41, 0.41, 0.42, 0.47]}, "highest_power_factor_over_relaxation_time_1e10_W_per_m_K2_s": {"300 K": 3.1, "600 K": 9.4, "900 K": 15}, "doping_at_that_power_factor_per_cm3": {"300 K": 2e+20, "600 K": 3e+20, "900 K": 4e+20}, "seebeck_coefficient_at_that_power_factor_microvolt_per_K": {"300 K": -34, "600 K": -52, "900 K": -60}, "overlap_of_these_bands_eV": 0.18}, "ground_state": {"method": "r²SCAN", "program": "our DFT code", "energy_above_hull_meV_per_atom": 0, "magnetic_order_without_4f_moments": "none"}, "notes_on_the_results": {"notes": ["The bands are r²SCAN's, corrected by a fit to HSE06's own levels at 77 k-points. Near the edges the fit misses a point that is left out of it by about 10 meV, on average.", "The bands have an overlap of 0.18 eV, against an overlap of 0.18 eV in r²SCAN. A narrow gap or an overlap can change much with the method, and these results with it. The 4f electrons of Er are held in the core. That leaves out their moments, which would scatter the carriers, and their levels, which may lie in the gap and trap them.", "Within 0.3 eV of their bottom, the conduction bands have minima at a point near k = (0.15, 0.12, 0) (6 valleys). Here k is in the reciprocal axes of the conventional cell. Near the valence band's top the fit misses one of HSE06's own levels by 48 meV. Valleys with a barrier of under 15 meV between them count as one.", "These bands leave out spin–orbit coupling, which our DFT code can't give with the PAW files that we made to hold 4f in the core. It would change the coefficient wherever it splits or moves a band's edge. In VASP's r²SCAN, the bands have an overlap of 0.19 eV with it, and an overlap of 0.17 eV without.", "If the real crystal has a gap, even HSE06 may leave it too narrow or closed, since the structure was relaxed without one, which can move the bonds that set it.", "The undoped crystal's own electrons and holes change the coefficient by 10 μV/K or more up to 10²⁰ per cm³ at 300 K, up to 10²⁰ at 600 K and up to 10²⁰ at 900 K, and the second set's often at heavier doping and lower temperature too. Those values hang on the overlap, and on giving electrons and holes the same relaxation time.", "The undoped values hang on the overlap, and the coefficient above all on the assumption that electrons and holes have the same relaxation time.", "The highest power factor is sought among the dopings of 10¹⁷ to 10²¹ per cm³ that give the coefficient the carriers' own sign, and leave the Fermi level within 0.5 eV of the overlap. At 300, 600 and 900 K its coefficient is under 100 μV/K in size, so the carriers' own conduction of heat would leave a poor thermoelectric.", "The remaining notes are on the crystal's structure and ground state.", "Learned potentials relaxed some other structures of this formula and put them higher, and DFT didn't calculate them, so one may still be lower.", "The ground state's bands, in r²SCAN, touch or overlap only slightly, and that functional can close a real gap."]}, "run_times": {"this_property": ["Our DFT code, r²SCAN single point with band energies, 4 runs (9 atoms, 360 k-points): from 31 s (bands at 9 k-points) to 45 s (bands at 80 k-points) on 4 vCPUs (Intel Xeon), summing to 2.6 min.", "Our DFT code, r²SCAN single point with band energies (9 atoms, 360 k-points, bands at 202 k-points): 14 s on 16 vCPUs (Intel Xeon).", "Gaussian-process model of a hybrid's correction to the bands, 4 runs: 1 to 2 s each on 4 vCPUs (AMD EPYC), summing to 6 s.", "Our DFT code, HSE06 single point with band energies, 3 runs (9 atoms, 45 k-points, light settings): from 2.8 min (bands at 20 k-points) to 5.5 min (bands at 28 k-points) on 16 vCPUs (Intel Xeon), summing to 11 min.", "BoltzTraP2, band interpolation and Boltzmann transport (9 atoms, 9 bands, 316 irreducible k-points): 15 s on 4 vCPUs (AMD EPYC).", "BoltzTraP2, band interpolation and search for valleys (9 atoms, 9 bands, 316 irreducible k-points): 12 s on 4 vCPUs (AMD EPYC).", "Together these used 3.3 vCPU-hours."]}}